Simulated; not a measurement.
{"material": "amorphous La₀.₆Zr₀.₄O₁.₇ on GaN", "family": "amorphous insulators on GaN and silicon carbide", "design": {"channel": "GaN", "host": "La", "guest": "Zr", "share": 0.4, "nitrogen": 0}, "what": "one periodic stack of partly crystallised La₀.₆Zr₀.₄O₁.₇ and GaN(0001), with two interfaces", "formula": "Ga120La22Zr15H18N120O72", "method": "Quenched from the melt with the learned potential PET-MAD, and partly relaxed in r²SCAN with the channel's inner planes held. The barriers use this stack's line-up, HSE06 edges for the channel, and dielectric-dependent PBE0 edges for the vibrating glass. The channel is two mirrored halves, whose backs are capped with hydrogen and face each other across a gap.", "check_against_measurements": {"summary": "Barriers for holes were compared with 18 photoemission values from three groups, mostly of simple oxides on GaN. A change of insulator within one group's values was 0.63 eV off, against 1.03 eV for predicting no change, but among the metal oxides alone it was hardly better than predicting no change. Barriers for electrons failed the same check (1.6 eV off, no better than no change), and oxynitrides, the interface's own dipole and the other properties are unchecked.", "properties": {"barrier for holes": {"bar": "missed, with an error in a change of 0.63 eV, where 0.5 was allowed and predicting no change gives 1.03", "least_change_taken_as_resolved": "0.65 eV"}}, "failed": {"barrier for electrons": "an error in a change of 1.63 eV, against a bar of 0.50 and 1.60 for predicting no change"}}, "known_limit": "Against 12 measured cases on GaN and SiC, ten of this method's conduction edges were within about 0.8 eV, as often high as low. MgO's was about 3 eV too low, and that of an oxide of Al and Ti 1.5 eV too high. So a change in the barrier for electrons between insulators was no better than predicting none.", "caveats": ["By our own rule, a cell is partly crystallised if its cations' strongest Bragg peak is over half a perfect crystal's. Glassy ones have 0.15 to 0.4 of it, and some lie between.", "The hybrid's gaps of these glasses can miss those of real films by about 2 eV either way. Silica's is 9.9 eV against a measured 8.9 (Afanas'ev and Stesmans, 2000), and MgO's barriers on GaN are 2.3 eV for holes and 0.1 for electrons, against a measured 1.2 and 2.8 (Supardan and colleagues, 2019)."], "against_photoemission": "This very pair wasn't compared. In the check's La₂O₃ on GaN, the barrier for holes is 0.97 eV below one group's measured value. This design may miss by another amount.", "quench_ps": 13.8, "partly_crystallised": true, "strongest_bragg_peak_of_the_cations": 0.537, "barriers_ev": {"electrons": 2.238, "holes": 0.156}, "r2scan_gap_at_one_k_point_ev": 1.987, "largest_force_left_ev_angstrom": 0.1, "structure_from_learned_potential": {"lattice_angstrom": [[9.567, 5.524, 0.0], [-9.567, 5.524, 0.0], [0.0, 0.0, 46.785]], "sites_fractional": [["Ga", 0.9994, 0.502, 0.5914], ["Ga", 0.1686, 0.839, 0.597], ["Ga", 0.0002, 0.0025, 0.599], ["Ga", 0.1637, 0.337, 0.5996], ["Ga", 0.3312, 0.6662, 0.6012], ["Ga", 0.3458, 0.1694, 0.6008], ["Ga", 0.4969, 0.5021, 0.6006], ["Ga", 0.6621, 0.8289, 0.6024], ["Ga", 0.4973, 0.9965, 0.5996], ["Ga", 0.6627, 0.3341, 0.5902], ["Ga", 0.8402, 0.6712, 0.6013], ["Ga", 0.8295, 0.173, 0.6037], ["N", 0.1666, 0.6683, 0.5854], ["N", 0.3378, 0.0041, 0.5846], ["N", 0.1733, 0.1708, 0.5877], ["N", 0.3306, 0.5023, 0.5859], ["N", 0.4983, 0.8309, 0.5864], ["N", 0.4999, 0.3401, 0.5843], ["N", 0.6699, 0.6662, 0.5875], ["N", 0.8291, 0.0044, 0.5884], ["N", 0.6639, 0.1665, 0.5861], ["N", 0.8316, 0.5009, 0.5848], ["N", 0.0006, 0.8367, 0.5846], ["N", 0.9935, 0.3315, 0.5855], ["Ga", 0.1696, 0.669, 0.5431], ["Ga", 0.3347, 0.0015, 0.5436], ["Ga", 0.1679, 0.1669, 0.545], ["Ga", 0.333, 0.5007, 0.5444], ["Ga", 0.5002, 0.8325, 0.5447], ["Ga", 0.4969, 0.3341, 0.5428], ["Ga", 0.667, 0.6669, 0.5452], ["Ga", 0.8319, 1.0, 0.5455], ["Ga", 0.6667, 0.1638, 0.5435], ["Ga", 0.8335, 0.5024, 0.5421], ["Ga", 0.9998, 0.834, 0.5437], ["Ga", 0.999, 0.3304, 0.5434], ["N", 0.0, 0.5, 0.5305], ["N", 0.1667, 0.8333, 0.5305], ["N", 0.0, 0.0, 0.5305], ["N", 0.1667, 0.3333, 0.5305], ["N", 0.3333, 0.6667, 0.5305], ["N", 0.3333, 0.1667, 0.5305], ["N", 0.5, 0.5, 0.5305], ["N", 0.6667, 0.8333, 0.5305], ["N", 0.5, 0.0, 0.5305], ["N", 0.6667, 0.3333, 0.5305], ["N", 0.8333, 0.6667, 0.5305], ["N", 0.8333, 0.1667, 0.5305], ["Ga", 0.0, 0.5, 0.4887], ["Ga", 0.1667, 0.8333, 0.4887], ["Ga", 0.0, 0.0, 0.4887], ["Ga", 0.1667, 0.3333, 0.4887], ["Ga", 0.3333, 0.6667, 0.4887], ["Ga", 0.3333, 0.1667, 0.4887], ["Ga", 0.5, 0.5, 0.4887], ["Ga", 0.6667, 0.8333, 0.4887], ["Ga", 0.5, 0.0, 0.4887], ["Ga", 0.6667, 0.3333, 0.4887], ["Ga", 0.8333, 0.6667, 0.4887], ["Ga", 0.8333, 0.1667, 0.4887], ["N", 0.1667, 0.6667, 0.475], ["N", 0.3333, 1.0, 0.475], ["N", 0.1667, 0.1667, 0.475], ["N", 0.3333, 0.5, 0.475], ["N", 0.5, 0.8333, 0.475], ["N", 0.5, 0.3333, 0.475], ["N", 0.6667, 0.6667, 0.475], ["N", 0.8333, 1.0, 0.475], ["N", 0.6667, 0.1667, 0.475], ["N", 0.8333, 0.5, 0.475], ["N", 0.0, 0.8333, 0.475], ["N", 1.0, 0.3333, 0.475], ["Ga", 0.1667, 0.6667, 0.4332], ["Ga", 0.3333, 1.0, 0.4332], ["Ga", 0.1667, 0.1667, 0.4332], ["Ga", 0.3333, 0.5, 0.4332], ["Ga", 0.5, 0.8333, 0.4332], ["Ga", 0.5, 0.3333, 0.4332], ["Ga", 0.6667, 0.6667, 0.4332], ["Ga", 0.8333, 1.0, 0.4332], ["Ga", 0.6667, 0.1667, 0.4332], ["Ga", 0.8333, 0.5, 0.4332], ["Ga", 0.0, 0.8333, 0.4332], ["Ga", 1.0, 0.3333, 0.4332], ["N", 0.0, 0.5, 0.4195], ["N", 0.1667, 0.8333, 0.4195], ["N", 0.0, 0.0, 0.4195], ["N", 0.1667, 0.3333, 0.4195], ["N", 0.3333, 0.6667, 0.4195], ["N", 0.3333, 0.1667, 0.4195], ["N", 0.5, 0.5, 0.4195], ["N", 0.6667, 0.8333, 0.4195], ["N", 0.5, 0.0, 0.4195], ["N", 0.6667, 0.3333, 0.4195], ["N", 0.8333, 0.6667, 0.4195], ["N", 0.8333, 0.1667, 0.4195], ["Ga", 0.0, 0.5, 0.3777], ["Ga", 0.1667, 0.8333, 0.3777], ["Ga", 0.0, 0.0, 0.3777], ["Ga", 0.1667, 0.3333, 0.3777], ["Ga", 0.3333, 0.6667, 0.3777], ["Ga", 0.3333, 0.1667, 0.3777], ["Ga", 0.5, 0.5, 0.3777], ["Ga", 0.6667, 0.8333, 0.3777], ["Ga", 0.5, 0.0, 0.3777], ["Ga", 0.6667, 0.3333, 0.3777], ["Ga", 0.8333, 0.6667, 0.3777], ["Ga", 0.8333, 0.1667, 0.3777], ["N", 0.1667, 0.6667, 0.364], ["N", 0.3333, 1.0, 0.364], ["N", 0.1667, 0.1667, 0.364], ["N", 0.3333, 0.5, 0.364], ["N", 0.5, 0.8333, 0.364], ["N", 0.5, 0.3333, 0.364], ["N", 0.6667, 0.6667, 0.364], ["N", 0.8333, 1.0, 0.364], ["N", 0.6667, 0.1667, 0.364], ["N", 0.8333, 0.5, 0.364], ["N", 0.0, 0.8333, 0.364], ["N", 1.0, 0.3333, 0.364], ["H", 0.3333, 1.0, 0.3422], ["H", 0.1667, 0.1667, 0.3422], ["H", 0.3333, 0.5, 0.3422], ["H", 0.5, 0.8333, 0.3422], ["H", 0.6667, 0.6667, 0.3422], ["H", 0.6667, 0.1667, 0.3422], ["H", 0.8333, 0.5, 0.3422], ["H", 0.0, 0.8333, 0.3422], ["H", 1.0, 0.3333, 0.3422], ["Ga", 0.0057, 0.5012, 0.9982], ["Ga", 0.1713, 0.8326, 0.008], ["Ga", 0.0007, 0.9962, 0.0012], ["Ga", 0.1684, 0.3333, 0.0091], ["Ga", 0.3401, 0.6664, 0.9989], ["Ga", 0.341, 0.1674, 0.9995], ["Ga", 0.5021, 0.4957, 0.9994], ["Ga", 0.6739, 0.8349, 0.9979], ["Ga", 0.5124, 0.9988, 0.0006], ["Ga", 0.6688, 0.3302, 0.0006], ["Ga", 0.8346, 0.6608, 0.9959], ["Ga", 0.8387, 0.1685, 0.0007], ["N", 0.1721, 0.6655, 0.0137], ["N", 0.3401, 0.9998, 0.0135], ["N", 0.1713, 0.1652, 0.0135], ["N", 0.3372, 0.5, 0.0145], ["N", 0.5055, 0.8294, 0.0133], ["N", 0.5026, 0.3317, 0.0144], ["N", 0.6712, 0.6655, 0.0119], ["N", 0.8364, 0.9997, 0.0143], ["N", 0.6737, 0.1674, 0.015], ["N", 0.8385, 0.4996, 0.0125], ["N", 0.0005, 0.8273, 0.0135], ["N", 0.0038, 0.3377, 0.0149], ["Ga", 0.1671, 0.664, 0.0561], ["Ga", 0.3364, 0.002, 0.0563], ["Ga", 0.1674, 0.1645, 0.0565], ["Ga", 0.3365, 0.5025, 0.0565], ["Ga", 0.5015, 0.8329, 0.0551], ["Ga", 0.5009, 0.3339, 0.0556], ["Ga", 0.6679, 0.6672, 0.0543], ["Ga", 0.8324, 0.9995, 0.0556], ["Ga", 0.6678, 0.1674, 0.056], ["Ga", 0.8339, 0.5006, 0.0546], ["Ga", 0.9973, 0.8312, 0.056], ["Ga", 0.9979, 0.3338, 0.0567], ["N", 0.0, 0.5, 0.0692], ["N", 0.1667, 0.8333, 0.0692], ["N", 0.0, 0.0, 0.0692], ["N", 0.1667, 0.3333, 0.0692], ["N", 0.3333, 0.6667, 0.0692], ["N", 0.3333, 0.1667, 0.0692], ["N", 0.5, 0.5, 0.0692], ["N", 0.6667, 0.8333, 0.0692], ["N", 0.5, 0.0, 0.0692], ["N", 0.6667, 0.3333, 0.0692], ["N", 0.8333, 0.6667, 0.0692], ["N", 0.8333, 0.1667, 0.0692], ["Ga", 0.0, 0.5, 0.111], ["Ga", 0.1667, 0.8333, 0.111], ["Ga", 0.0, 0.0, 0.111], ["Ga", 0.1667, 0.3333, 0.111], ["Ga", 0.3333, 0.6667, 0.111], ["Ga", 0.3333, 0.1667, 0.111], ["Ga", 0.5, 0.5, 0.111], ["Ga", 0.6667, 0.8333, 0.111], ["Ga", 0.5, 0.0, 0.111], ["Ga", 0.6667, 0.3333, 0.111], ["Ga", 0.8333, 0.6667, 0.111], ["Ga", 0.8333, 0.1667, 0.111], ["N", 0.1667, 0.6667, 0.1247], ["N", 0.3333, 1.0, 0.1247], ["N", 0.1667, 0.1667, 0.1247], ["N", 0.3333, 0.5, 0.1247], ["N", 0.5, 0.8333, 0.1247], ["N", 0.5, 0.3333, 0.1247], ["N", 0.6667, 0.6667, 0.1247], ["N", 0.8333, 1.0, 0.1247], ["N", 0.6667, 0.1667, 0.1247], ["N", 0.8333, 0.5, 0.1247], ["N", 0.0, 0.8333, 0.1247], ["N", 1.0, 0.3333, 0.1247], ["Ga", 0.1667, 0.6667, 0.1665], ["Ga", 0.3333, 1.0, 0.1665], ["Ga", 0.1667, 0.1667, 0.1665], ["Ga", 0.3333, 0.5, 0.1665], ["Ga", 0.5, 0.8333, 0.1665], ["Ga", 0.5, 0.3333, 0.1665], ["Ga", 0.6667, 0.6667, 0.1665], ["Ga", 0.8333, 1.0, 0.1665], ["Ga", 0.6667, 0.1667, 0.1665], ["Ga", 0.8333, 0.5, 0.1665], ["Ga", 0.0, 0.8333, 0.1665], ["Ga", 1.0, 0.3333, 0.1665], ["N", 0.0, 0.5, 0.1802], ["N", 0.1667, 0.8333, 0.1802], ["N", 0.0, 0.0, 0.1802], ["N", 0.1667, 0.3333, 0.1802], ["N", 0.3333, 0.6667, 0.1802], ["N", 0.3333, 0.1667, 0.1802], ["N", 0.5, 0.5, 0.1802], ["N", 0.6667, 0.8333, 0.1802], ["N", 0.5, 0.0, 0.1802], ["N", 0.6667, 0.3333, 0.1802], ["N", 0.8333, 0.6667, 0.1802], ["N", 0.8333, 0.1667, 0.1802], ["Ga", 0.0, 0.5, 0.2221], ["Ga", 0.1667, 0.8333, 0.2221], ["Ga", 0.0, 0.0, 0.2221], ["Ga", 0.1667, 0.3333, 0.2221], ["Ga", 0.3333, 0.6667, 0.2221], ["Ga", 0.3333, 0.1667, 0.2221], ["Ga", 0.5, 0.5, 0.2221], ["Ga", 0.6667, 0.8333, 0.2221], ["Ga", 0.5, 0.0, 0.2221], ["Ga", 0.6667, 0.3333, 0.2221], ["Ga", 0.8333, 0.6667, 0.2221], ["Ga", 0.8333, 0.1667, 0.2221], ["N", 0.1667, 0.6667, 0.2357], ["N", 0.3333, 1.0, 0.2357], ["N", 0.1667, 0.1667, 0.2357], ["N", 0.3333, 0.5, 0.2357], ["N", 0.5, 0.8333, 0.2357], ["N", 0.5, 0.3333, 0.2357], ["N", 0.6667, 0.6667, 0.2357], ["N", 0.8333, 1.0, 0.2357], ["N", 0.6667, 0.1667, 0.2357], ["N", 0.8333, 0.5, 0.2357], ["N", 0.0, 0.8333, 0.2357], ["N", 1.0, 0.3333, 0.2357], ["H", 0.3333, 1.0, 0.2575], ["H", 0.1667, 0.1667, 0.2575], ["H", 0.3333, 0.5, 0.2575], ["H", 0.5, 0.8333, 0.2575], ["H", 0.6667, 0.6667, 0.2575], ["H", 0.6667, 0.1667, 0.2575], ["H", 0.8333, 0.5, 0.2575], ["H", 0.0, 0.8333, 0.2575], ["H", 1.0, 0.3333, 0.2575], ["O", 0.3223, 0.6724, 0.6408], ["Zr", 0.9261, 0.9451, 0.8123], ["O", 0.4607, 0.4827, 0.6389], ["Zr", 0.8486, 0.4006, 0.7388], ["O", 0.9126, 0.617, 0.7544], ["La", 0.0488, 0.4112, 0.6777], ["O", 0.0035, 0.2039, 0.692], ["O", 0.1741, 0.7153, 0.7892], ["O", 0.1872, 0.9739, 0.882], ["O", 0.3484, 0.1631, 0.9601], ["O", 0.1695, 0.8043, 0.6889], ["O", 0.8062, 0.1961, 0.6424], ["Zr", 0.7649, 0.7023, 0.8645], ["O", 0.9918, 0.4321, 0.7913], ["O", 0.1286, 0.3339, 0.6376], ["O", 0.3007, 0.5454, 0.8016], ["Zr", 0.8683, 0.0351, 0.9394], ["Zr", 0.3448, 0.848, 0.6637], ["O", 0.0614, 0.1225, 0.9167], ["O", 0.4686, 0.0133, 0.8703], ["O", 0.162, 0.0376, 0.6802], ["Zr", 0.1761, 0.5405, 0.7657], ["O", 0.6542, 0.3141, 0.962], ["O", 0.5047, 0.9957, 0.6391], ["O", 0.0591, 0.9285, 0.7355], ["Zr", 0.2285, 0.0357, 0.8419], ["O", 0.1276, 0.9644, 0.801], ["O", 0.6066, 0.5969, 0.7629], ["La", 0.3703, 0.5504, 0.8688], ["O", 0.7718, 0.394, 0.8309], ["O", 0.0617, 0.0762, 0.8429], ["O", 0.5333, 0.9102, 0.7852], ["O", 0.4431, 0.0237, 0.6948], ["O", 0.3463, 0.7113, 0.8977], ["La", 0.4397, 0.1758, 0.7717], ["O", 0.8589, 0.8279, 0.9007], ["O", 0.4293, 0.4134, 0.8984], ["O", 0.7046, 0.8529, 0.9586], ["Zr", 0.0306, 0.8367, 0.6606], ["O", 0.798, 0.0792, 0.9043], ["La", 0.6376, 0.9454, 0.8689], ["Zr", 0.4751, 0.6284, 0.6679], ["O", 0.7867, 0.3599, 0.6985], ["O", 0.888, 0.1878, 0.9631], ["O", 0.6142, 0.2496, 0.9077], ["O", 0.318, 0.9433, 0.9261], ["Zr", 0.1935, 0.5981, 0.9294], ["O", 0.735, 0.5399, 0.8911], ["La", 0.0269, 0.5599, 0.8349], ["Zr", 0.252, 0.0017, 0.713], ["La", 0.5399, 0.6989, 0.7991], ["O", 0.0548, 0.486, 0.7282], ["O", 0.6829, 0.3387, 0.7689], ["Zr", 0.3582, 0.8548, 0.8115], ["O", 0.8732, 0.8097, 0.7791], ["O", 0.8315, 0.6458, 0.9562], ["O", 0.7458, 0.8466, 0.8339], ["La", 0.2, 0.3061, 0.808], ["O", 0.3753, 0.66, 0.7485], ["O", 0.445, 0.7732, 0.8374], ["O", 0.4011, 0.052, 0.815], ["O", 0.4179, 0.2035, 0.6378], ["La", 0.565, 0.3315, 0.8661], ["O", 0.4749, 0.4802, 0.9611], ["O", 0.9916, 0.9813, 0.6377], ["O", 0.9048, 0.6646, 0.6365], ["O", 0.2023, 0.8595, 0.6351], ["La", 0.2576, 0.2593, 0.6627], ["O", 0.821, 0.211, 0.7495], ["La", 0.0026, 0.2093, 0.8764], ["O", 0.3408, 0.2417, 0.8433], ["O", 0.2107, 0.8071, 0.8442], ["La", 0.5159, 0.8894, 0.7333], ["La", 0.8204, 0.4505, 0.9294], ["O", 0.9508, 0.1123, 0.7909], ["La", 0.6351, 0.6491, 0.9301], ["O", 0.5961, 0.7143, 0.8842], ["La", 0.7836, 0.733, 0.7279], ["La", 0.7891, 0.2138, 0.8018], ["Zr", 0.2967, 0.8603, 0.8864], ["La", 0.819, 0.9863, 0.6689], ["O", 0.0022, 0.9821, 0.963], ["O", 0.0858, 0.6784, 0.9077], ["O", 0.1268, 0.4183, 0.849], ["Zr", 0.0736, 0.8201, 0.7685], ["O", 0.2919, 0.9335, 0.7524], ["O", 0.1707, 0.3534, 0.7579], ["O", 0.5755, 0.6016, 0.7005], ["O", 0.3899, 0.3337, 0.7826], ["O", 0.5955, 0.5527, 0.8369], ["La", 0.2795, 0.3107, 0.9342], ["La", 0.6057, 0.2079, 0.6649], ["O", 0.7483, 0.9318, 0.722], ["O", 0.8739, 0.8198, 0.6843], ["La", 0.0609, 0.8836, 0.9247], ["O", 0.4557, 0.7853, 0.6888], ["O", 0.8141, 0.1342, 0.8443], ["Zr", 0.4938, 0.1254, 0.9395], ["O", 0.6394, 0.7985, 0.6414], ["O", 0.3304, 0.648, 0.9605], ["O", 0.5509, 0.0184, 0.9628], ["O", 0.2942, 0.4634, 0.6876], ["La", 0.4024, 0.4519, 0.7354], ["O", 0.1714, 0.4274, 0.9109], ["La", 0.9724, 0.1306, 0.7397], ["O", 0.3584, 0.2096, 0.7236], ["O", 0.9025, 0.7079, 0.8337], ["O", 0.0247, 0.5122, 0.959], ["La", 0.7391, 0.5419, 0.797]]}, "structure_after_r2scan": {"lattice_angstrom": [[9.567, 5.524, 0.0], [-9.567, 5.524, 0.0], [0.0, 0.0, 46.785]], "sites_fractional": [["Ga", 0.9984, 0.5026, 0.5931], ["Ga", 0.168, 0.8381, 0.5972], ["Ga", 0.9988, 0.0002, 0.5992], ["Ga", 0.1631, 0.3355, 0.6003], ["Ga", 0.3301, 0.6653, 0.6014], ["Ga", 0.3454, 0.1685, 0.6013], ["Ga", 0.4958, 0.5006, 0.601], ["Ga", 0.6606, 0.8272, 0.6029], ["Ga", 0.4965, 0.9953, 0.6002], ["Ga", 0.6614, 0.3324, 0.5913], ["Ga", 0.8399, 0.6694, 0.6012], ["Ga", 0.8294, 0.173, 0.6041], ["N", 0.1659, 0.6675, 0.5854], ["N", 0.3377, 0.0035, 0.5848], ["N", 0.1724, 0.1691, 0.5878], ["N", 0.3298, 0.5013, 0.586], ["N", 0.4975, 0.83, 0.5865], ["N", 0.4992, 0.3391, 0.5844], ["N", 0.6692, 0.6652, 0.5877], ["N", 0.828, 0.0034, 0.5884], ["N", 0.6631, 0.1651, 0.5862], ["N", 0.8301, 0.4988, 0.5846], ["N", 0.0001, 0.8351, 0.5845], ["N", 0.9937, 0.3324, 0.5858], ["Ga", 0.1691, 0.6684, 0.5435], ["Ga", 0.3348, 0.0015, 0.544], ["Ga", 0.168, 0.1667, 0.5454], ["Ga", 0.3328, 0.5005, 0.5448], ["Ga", 0.5, 0.8324, 0.5451], ["Ga", 0.4971, 0.3342, 0.5432], ["Ga", 0.667, 0.6668, 0.5456], ["Ga", 0.8315, 0.9999, 0.5459], ["Ga", 0.6664, 0.1638, 0.544], ["Ga", 0.8333, 0.5019, 0.5425], ["Ga", 0.9998, 0.8338, 0.5439], ["Ga", 0.999, 0.331, 0.544], ["N", 0.0, 0.5, 0.5305], ["N", 0.1667, 0.8333, 0.5305], ["N", 0.0, 0.0, 0.5305], ["N", 0.1667, 0.3333, 0.5305], ["N", 0.3333, 0.6667, 0.5305], ["N", 0.3333, 0.1667, 0.5305], ["N", 0.5, 0.5, 0.5305], ["N", 0.6667, 0.8333, 0.5305], ["N", 0.5, 0.0, 0.5305], ["N", 0.6667, 0.3333, 0.5305], ["N", 0.8333, 0.6667, 0.5305], ["N", 0.8333, 0.1667, 0.5305], ["Ga", 0.0, 0.5, 0.4887], ["Ga", 0.1667, 0.8333, 0.4887], ["Ga", 0.0, 0.0, 0.4887], ["Ga", 0.1667, 0.3333, 0.4887], ["Ga", 0.3333, 0.6667, 0.4887], ["Ga", 0.3333, 0.1667, 0.4887], ["Ga", 0.5, 0.5, 0.4887], ["Ga", 0.6667, 0.8333, 0.4887], ["Ga", 0.5, 0.0, 0.4887], ["Ga", 0.6667, 0.3333, 0.4887], ["Ga", 0.8333, 0.6667, 0.4887], ["Ga", 0.8333, 0.1667, 0.4887], ["N", 0.1667, 0.6667, 0.475], ["N", 0.3333, 1.0, 0.475], ["N", 0.1667, 0.1667, 0.475], ["N", 0.3333, 0.5, 0.475], ["N", 0.5, 0.8333, 0.475], ["N", 0.5, 0.3333, 0.475], ["N", 0.6667, 0.6667, 0.475], ["N", 0.8333, 1.0, 0.475], ["N", 0.6667, 0.1667, 0.475], ["N", 0.8333, 0.5, 0.475], ["N", 0.0, 0.8333, 0.475], ["N", 1.0, 0.3333, 0.475], ["Ga", 0.1667, 0.6667, 0.4332], ["Ga", 0.3333, 1.0, 0.4332], ["Ga", 0.1667, 0.1667, 0.4332], ["Ga", 0.3333, 0.5, 0.4332], ["Ga", 0.5, 0.8333, 0.4332], ["Ga", 0.5, 0.3333, 0.4332], ["Ga", 0.6667, 0.6667, 0.4332], ["Ga", 0.8333, 1.0, 0.4332], ["Ga", 0.6667, 0.1667, 0.4332], ["Ga", 0.8333, 0.5, 0.4332], ["Ga", 0.0, 0.8333, 0.4332], ["Ga", 1.0, 0.3333, 0.4332], ["N", 0.0, 0.5, 0.4195], ["N", 0.1667, 0.8333, 0.4195], ["N", 0.0, 0.0, 0.4195], ["N", 0.1667, 0.3333, 0.4195], ["N", 0.3333, 0.6667, 0.4195], ["N", 0.3333, 0.1667, 0.4195], ["N", 0.5, 0.5, 0.4195], ["N", 0.6667, 0.8333, 0.4195], ["N", 0.5, 0.0, 0.4195], ["N", 0.6667, 0.3333, 0.4195], ["N", 0.8333, 0.6667, 0.4195], ["N", 0.8333, 0.1667, 0.4195], ["Ga", 0.0, 0.5, 0.3777], ["Ga", 0.1667, 0.8333, 0.3777], ["Ga", 0.0, 0.0, 0.3777], ["Ga", 0.1667, 0.3333, 0.3777], ["Ga", 0.3333, 0.6667, 0.3777], ["Ga", 0.3333, 0.1667, 0.3777], ["Ga", 0.5, 0.5, 0.3777], ["Ga", 0.6667, 0.8333, 0.3777], ["Ga", 0.5, 0.0, 0.3777], ["Ga", 0.6667, 0.3333, 0.3777], ["Ga", 0.8333, 0.6667, 0.3777], ["Ga", 0.8333, 0.1667, 0.3777], ["N", 0.1667, 0.6667, 0.364], ["N", 0.3333, 1.0, 0.364], ["N", 0.1667, 0.1667, 0.364], ["N", 0.3333, 0.5, 0.364], ["N", 0.5, 0.8333, 0.364], ["N", 0.5, 0.3333, 0.364], ["N", 0.6667, 0.6667, 0.364], ["N", 0.8333, 1.0, 0.364], ["N", 0.6667, 0.1667, 0.364], ["N", 0.8333, 0.5, 0.364], ["N", 0.0, 0.8333, 0.364], ["N", 1.0, 0.3333, 0.364], ["H", 0.3333, 1.0, 0.3422], ["H", 0.1667, 0.1667, 0.3422], ["H", 0.3333, 0.5, 0.3422], ["H", 0.5, 0.8333, 0.3422], ["H", 0.6667, 0.6667, 0.3422], ["H", 0.6667, 0.1667, 0.3422], ["H", 0.8333, 0.5, 0.3422], ["H", 0.0, 0.8333, 0.3422], ["H", 1.0, 0.3333, 0.3422], ["Ga", 0.9999, 0.5008, 0.998], ["Ga", 0.1682, 0.8332, 0.0069], ["Ga", 0.9961, 0.9962, 0.0005], ["Ga", 0.1654, 0.3342, 0.0083], ["Ga", 0.3349, 0.6661, 0.9984], ["Ga", 0.3372, 0.1686, 0.9992], ["Ga", 0.4967, 0.4951, 0.999], ["Ga", 0.6693, 0.8346, 0.998], ["Ga", 0.5078, 0.9987, 0.9996], ["Ga", 0.6641, 0.3285, 0.0002], ["Ga", 0.8282, 0.6603, 0.9956], ["Ga", 0.8353, 0.1677, 0.0006], ["N", 0.1676, 0.6655, 0.0136], ["N", 0.3369, 0.0008, 0.0134], ["N", 0.1672, 0.1653, 0.0134], ["N", 0.3335, 0.501, 0.0147], ["N", 0.5009, 0.8296, 0.0132], ["N", 0.4991, 0.3321, 0.0144], ["N", 0.6661, 0.6649, 0.0121], ["N", 0.8327, 0.999, 0.0146], ["N", 0.6697, 0.1659, 0.0148], ["N", 0.8333, 0.4991, 0.0126], ["N", 0.9969, 0.8272, 0.0132], ["N", 0.0006, 0.3378, 0.0148], ["Ga", 0.1667, 0.6643, 0.0556], ["Ga", 0.3361, 0.0019, 0.0557], ["Ga", 0.167, 0.1648, 0.056], ["Ga", 0.336, 0.5025, 0.0562], ["Ga", 0.5009, 0.833, 0.0547], ["Ga", 0.5006, 0.334, 0.0553], ["Ga", 0.6671, 0.6669, 0.054], ["Ga", 0.8319, 0.9994, 0.0554], ["Ga", 0.6672, 0.167, 0.0556], ["Ga", 0.833, 0.5004, 0.0542], ["Ga", 0.9969, 0.8312, 0.0555], ["Ga", 0.9976, 0.3339, 0.0563], ["N", 0.0, 0.5, 0.0692], ["N", 0.1667, 0.8333, 0.0692], ["N", 0.0, 0.0, 0.0692], ["N", 0.1667, 0.3333, 0.0692], ["N", 0.3333, 0.6667, 0.0692], ["N", 0.3333, 0.1667, 0.0692], ["N", 0.5, 0.5, 0.0692], ["N", 0.6667, 0.8333, 0.0692], ["N", 0.5, 0.0, 0.0692], ["N", 0.6667, 0.3333, 0.0692], ["N", 0.8333, 0.6667, 0.0692], ["N", 0.8333, 0.1667, 0.0692], ["Ga", 0.0, 0.5, 0.111], ["Ga", 0.1667, 0.8333, 0.111], ["Ga", 0.0, 0.0, 0.111], ["Ga", 0.1667, 0.3333, 0.111], ["Ga", 0.3333, 0.6667, 0.111], ["Ga", 0.3333, 0.1667, 0.111], ["Ga", 0.5, 0.5, 0.111], ["Ga", 0.6667, 0.8333, 0.111], ["Ga", 0.5, 0.0, 0.111], ["Ga", 0.6667, 0.3333, 0.111], ["Ga", 0.8333, 0.6667, 0.111], ["Ga", 0.8333, 0.1667, 0.111], ["N", 0.1667, 0.6667, 0.1247], ["N", 0.3333, 1.0, 0.1247], ["N", 0.1667, 0.1667, 0.1247], ["N", 0.3333, 0.5, 0.1247], ["N", 0.5, 0.8333, 0.1247], ["N", 0.5, 0.3333, 0.1247], ["N", 0.6667, 0.6667, 0.1247], ["N", 0.8333, 1.0, 0.1247], ["N", 0.6667, 0.1667, 0.1247], ["N", 0.8333, 0.5, 0.1247], ["N", 0.0, 0.8333, 0.1247], ["N", 1.0, 0.3333, 0.1247], ["Ga", 0.1667, 0.6667, 0.1665], ["Ga", 0.3333, 1.0, 0.1665], ["Ga", 0.1667, 0.1667, 0.1665], ["Ga", 0.3333, 0.5, 0.1665], ["Ga", 0.5, 0.8333, 0.1665], ["Ga", 0.5, 0.3333, 0.1665], ["Ga", 0.6667, 0.6667, 0.1665], ["Ga", 0.8333, 1.0, 0.1665], ["Ga", 0.6667, 0.1667, 0.1665], ["Ga", 0.8333, 0.5, 0.1665], ["Ga", 0.0, 0.8333, 0.1665], ["Ga", 1.0, 0.3333, 0.1665], ["N", 0.0, 0.5, 0.1802], ["N", 0.1667, 0.8333, 0.1802], ["N", 0.0, 0.0, 0.1802], ["N", 0.1667, 0.3333, 0.1802], ["N", 0.3333, 0.6667, 0.1802], ["N", 0.3333, 0.1667, 0.1802], ["N", 0.5, 0.5, 0.1802], ["N", 0.6667, 0.8333, 0.1802], ["N", 0.5, 0.0, 0.1802], ["N", 0.6667, 0.3333, 0.1802], ["N", 0.8333, 0.6667, 0.1802], ["N", 0.8333, 0.1667, 0.1802], ["Ga", 0.0, 0.5, 0.2221], ["Ga", 0.1667, 0.8333, 0.2221], ["Ga", 0.0, 0.0, 0.2221], ["Ga", 0.1667, 0.3333, 0.2221], ["Ga", 0.3333, 0.6667, 0.2221], ["Ga", 0.3333, 0.1667, 0.2221], ["Ga", 0.5, 0.5, 0.2221], ["Ga", 0.6667, 0.8333, 0.2221], ["Ga", 0.5, 0.0, 0.2221], ["Ga", 0.6667, 0.3333, 0.2221], ["Ga", 0.8333, 0.6667, 0.2221], ["Ga", 0.8333, 0.1667, 0.2221], ["N", 0.1667, 0.6667, 0.2357], ["N", 0.3333, 1.0, 0.2357], ["N", 0.1667, 0.1667, 0.2357], ["N", 0.3333, 0.5, 0.2357], ["N", 0.5, 0.8333, 0.2357], ["N", 0.5, 0.3333, 0.2357], ["N", 0.6667, 0.6667, 0.2357], ["N", 0.8333, 1.0, 0.2357], ["N", 0.6667, 0.1667, 0.2357], ["N", 0.8333, 0.5, 0.2357], ["N", 0.0, 0.8333, 0.2357], ["N", 1.0, 0.3333, 0.2357], ["H", 0.3333, 1.0, 0.2575], ["H", 0.1667, 0.1667, 0.2575], ["H", 0.3333, 0.5, 0.2575], ["H", 0.5, 0.8333, 0.2575], ["H", 0.6667, 0.6667, 0.2575], ["H", 0.6667, 0.1667, 0.2575], ["H", 0.8333, 0.5, 0.2575], ["H", 0.0, 0.8333, 0.2575], ["H", 1.0, 0.3333, 0.2575], ["O", 0.3159, 0.6686, 0.6406], ["Zr", 0.9082, 0.9354, 0.8129], ["O", 0.4571, 0.4811, 0.6389], ["Zr", 0.843, 0.4006, 0.7394], ["O", 0.9027, 0.6195, 0.7535], ["La", 0.0408, 0.4033, 0.6786], ["O", 0.0013, 0.196, 0.6924], ["O", 0.1599, 0.7146, 0.7887], ["O", 0.161, 0.9674, 0.8821], ["O", 0.3399, 0.165, 0.9601], ["O", 0.1647, 0.8008, 0.6891], ["O", 0.8046, 0.1985, 0.6424], ["Zr", 0.7412, 0.7046, 0.864], ["O", 0.9722, 0.4326, 0.7889], ["O", 0.1244, 0.3255, 0.6379], ["O", 0.2792, 0.5364, 0.8033], ["Zr", 0.8517, 0.0314, 0.9383], ["Zr", 0.3395, 0.8439, 0.664], ["O", 0.0418, 0.1215, 0.9162], ["O", 0.4489, 0.0189, 0.8743], ["O", 0.16, 0.0319, 0.6784], ["Zr", 0.1644, 0.5374, 0.766], ["O", 0.6427, 0.3068, 0.9621], ["O", 0.5014, 0.9914, 0.6394], ["O", 0.0541, 0.9326, 0.7345], ["Zr", 0.2107, 0.0344, 0.8422], ["O", 0.1173, 0.9648, 0.8008], ["O", 0.595, 0.6, 0.7633], ["La", 0.3456, 0.5462, 0.8677], ["O", 0.7623, 0.4034, 0.831], ["O", 0.0433, 0.073, 0.8427], ["O", 0.5219, 0.9214, 0.7847], ["O", 0.438, 0.0182, 0.6955], ["O", 0.3237, 0.71, 0.8971], ["La", 0.4346, 0.1756, 0.7711], ["O", 0.8298, 0.8335, 0.9015], ["O", 0.4107, 0.4163, 0.8978], ["O", 0.6911, 0.8504, 0.959], ["Zr", 0.0266, 0.8297, 0.6609], ["O", 0.7758, 0.0817, 0.905], ["La", 0.6144, 0.9444, 0.8693], ["Zr", 0.4689, 0.625, 0.6682], ["O", 0.7844, 0.358, 0.6985], ["O", 0.8809, 0.1847, 0.9633], ["O", 0.5944, 0.2589, 0.9079], ["O", 0.2913, 0.9381, 0.9273], ["Zr", 0.176, 0.5956, 0.9291], ["O", 0.7182, 0.5475, 0.8912], ["La", 0.0156, 0.5604, 0.8332], ["Zr", 0.2449, 0.0006, 0.7128], ["La", 0.5187, 0.6993, 0.7988], ["O", 0.0485, 0.4855, 0.728], ["O", 0.6741, 0.3414, 0.7684], ["Zr", 0.3431, 0.8633, 0.8101], ["O", 0.8658, 0.816, 0.7774], ["O", 0.8161, 0.6452, 0.9562], ["O", 0.7233, 0.8487, 0.8333], ["La", 0.1841, 0.2964, 0.8075], ["O", 0.3661, 0.6606, 0.751], ["O", 0.4235, 0.7781, 0.8362], ["O", 0.3945, 0.0623, 0.8161], ["O", 0.4195, 0.2044, 0.6379], ["La", 0.5498, 0.3356, 0.8649], ["O", 0.4583, 0.477, 0.9612], ["O", 0.9828, 0.9695, 0.6373], ["O", 0.9067, 0.6564, 0.6358], ["O", 0.1998, 0.857, 0.6351], ["La", 0.2571, 0.2579, 0.6644], ["O", 0.8061, 0.2059, 0.749], ["La", 0.9794, 0.2061, 0.8756], ["O", 0.3209, 0.2426, 0.8443], ["O", 0.1981, 0.8175, 0.8436], ["La", 0.5094, 0.8909, 0.7333], ["La", 0.8021, 0.4524, 0.9288], ["O", 0.9354, 0.1096, 0.792], ["La", 0.6113, 0.6481, 0.9291], ["O", 0.5709, 0.7126, 0.8834], ["La", 0.7723, 0.7295, 0.7276], ["La", 0.7729, 0.2102, 0.8015], ["Zr", 0.2744, 0.86, 0.8868], ["La", 0.8176, 0.9829, 0.6691], ["O", 0.9907, 0.9801, 0.9626], ["O", 0.0611, 0.6697, 0.9079], ["O", 0.0977, 0.4163, 0.8493], ["Zr", 0.0628, 0.8223, 0.7679], ["O", 0.2844, 0.9353, 0.7527], ["O", 0.1582, 0.3505, 0.758], ["O", 0.567, 0.5939, 0.7002], ["O", 0.3773, 0.3278, 0.7816], ["O", 0.5807, 0.5533, 0.8367], ["La", 0.2624, 0.3043, 0.9327], ["La", 0.6026, 0.204, 0.6662], ["O", 0.7401, 0.9312, 0.72], ["O", 0.8685, 0.8113, 0.6838], ["La", 0.0316, 0.8704, 0.9241], ["O", 0.4455, 0.7778, 0.6892], ["O", 0.7878, 0.1337, 0.8451], ["Zr", 0.4766, 0.1212, 0.9383], ["O", 0.6337, 0.7955, 0.6415], ["O", 0.3145, 0.6456, 0.9603], ["O", 0.5336, 0.013, 0.9616], ["O", 0.2878, 0.4623, 0.6879], ["La", 0.3913, 0.4489, 0.7359], ["O", 0.1545, 0.4254, 0.9108], ["La", 0.959, 0.124, 0.741], ["O", 0.35, 0.2095, 0.7211], ["O", 0.8866, 0.7286, 0.8334], ["O", 0.0089, 0.5122, 0.9591], ["La", 0.7272, 0.5446, 0.7964]]}, "definitions": "The barrier for holes is the channel's valence edge less the insulator's, and that for electrons is the insulator's conduction edge less the channel's. By our own rule, the glass's valence edge passes over one filled level for every 20 anions, which in oxides usually puts it 0.2 to 0.7 eV under the highest, and with nitrogen can put it further. Its conduction edge passes over up to as many empty levels that are spread over fewer than ten atoms.", "run_times": ["r²SCAN and HSE06 on the channel's crystal (4 atoms): 11 s on 16 vCPUs (Intel Xeon).", "melt, quench and vibrations of the glass with PET-MAD, 6 runs (100 atoms): 2,197 to 2,716 s each on 4 vCPUs (AMD EPYC).", "r²SCAN relaxation of the glass in the DFT code, 6 runs (100 atoms): 167 to 1,066 s each on 16 vCPUs (AMD EPYC, Intel Xeon).", "levels of the glass in the DFT code, once with HSE06 and twice with dielectric-dependent PBE0, 6 runs (100 atoms): 274 to 711 s each on 16 vCPUs (AMD EPYC, Intel Xeon).", "melt and quench of the insulator on the channel with PET-MAD, 10 runs (277 atoms): 741 to 1,752 s each on 16 vCPUs (AMD EPYC, Intel Xeon).", "r²SCAN relaxation of the stack in the DFT code, 10 runs (367 atoms): 676 to 1,892 s each on 16 vCPUs (Intel Xeon)."]}